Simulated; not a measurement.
{"formula": "SmAsO4", "space_group": "I4_1/amd", "property": "infrared spectrum", "method": {"name": "r²SCAN, from the harmonic vibrations at Γ and the Born charges", "program": "our DFT code", "known_error": "In our tests of r²SCAN on 200 measured infrared and Raman lines of 41 crystals, half of the frequencies were within 1.6% and nine in ten within 7%, soft ones worst, but no intensity was compared with a measurement; none of those tests used our PAW files with 4f in the core."}, "notes": ["By symmetry, the optical modes are 2A1g + 4B1g + B2g + 5Eg, seen in Raman spectra alone; 3A2u + 4Eu, seen in infrared spectra alone; and A1u + A2g + B1u + 2B2u, seen in neither.", "Only a few kinds of bond are examined in naming a mode's motion, so it may also stretch others.", "The lines are at their harmonic, transverse frequencies. Stability away from Γ wasn't calculated. Intensities are areas, averaged over directions and for a mole of the formula as it's written. A relative one has the largest as 100, and is null where symmetry forbids the line. Brackets give the direction of the field that is absorbed. Only the main shares of the kinetic energy are given.", "The remaining notes are on the crystal's structure and ground state.", "Sm is calculated as trivalent, with its 4f electrons held in the core, so their moment and levels are left out. Its PAW file is pslibrary's, regenerated with an added f projector that was set by agreement with VASP.", "Sm's empty 4f level may really lie below the conduction band, and narrow the gap.", "The gap in r²SCAN is usually too narrow, unless a real 4f level lies inside it."], "structure": {"origin_choice": 2, "cell": {"a": 7.204, "c": 6.389}, "sites": [["Sm", "4a", 0, 0.75, 0.125], ["As", "4b", 0, 0.25, 0.375], ["O", "16h", 0, 0.0706, 0.2048]], "relaxed_in": "r²SCAN", "starting_structure": "a calculated one from the Materials Project"}, "values": {"infrared_active_lines": 7, "strongest_line_cm-1": 786, "its_intensity_km_per_mol": 1680, "total_intensity_km_per_mol": 4032, "highest_polar_longitudinal_frequency_cm-1": 926, "lines": [{"frequency_cm-1": 89, "symmetry": "B1u", "relative_intensity": null, "raman_active": false, "kinetic_energy": "O 100%", "motion": "turns AsO₄ groups"}, {"frequency_cm-1": 108, "symmetry": "Eg", "relative_intensity": null, "raman_active": true, "kinetic_energy": "Sm 38%, As 36%, O 27%"}, {"frequency_cm-1": 134, "symmetry": "B1g", "relative_intensity": null, "raman_active": true, "kinetic_energy": "Sm 83%"}, {"frequency_cm-1": 160, "symmetry": "Eg", "relative_intensity": null, "raman_active": true, "kinetic_energy": "O 50%, Sm 47%"}, {"frequency_cm-1": 176, "symmetry": "Eu (⊥ c)", "relative_intensity": 21, "raman_active": false, "kinetic_energy": "Sm 45%, O 30%, As 25%"}, {"frequency_cm-1": 188, "symmetry": "A2g", "relative_intensity": null, "raman_active": false, "kinetic_energy": "O 100%", "motion": "turns AsO₄ groups"}, {"frequency_cm-1": 230, "symmetry": "B2g", "relative_intensity": null, "raman_active": true, "kinetic_energy": "O 100%", "motion": "bends AsO₄ groups"}, {"frequency_cm-1": 234, "symmetry": "B1g", "relative_intensity": null, "raman_active": true, "kinetic_energy": "As 48%, O 35%, Sm 17%", "motion": "shifts AsO₄ groups"}, {"frequency_cm-1": 239, "symmetry": "A2u (∥ c)", "relative_intensity": 24, "raman_active": false, "kinetic_energy": "Sm 46%, O 36%, As 17%", "motion": "stretches Sm–O"}, {"frequency_cm-1": 240, "symmetry": "Eg", "relative_intensity": null, "raman_active": true, "kinetic_energy": "O 56%, As 30%", "motion": "stretches Sm–O"}, {"frequency_cm-1": 292, "symmetry": "Eu (⊥ c)", "relative_intensity": 0, "raman_active": false, "kinetic_energy": "O 87%", "motion": "turns AsO₄ groups"}, {"frequency_cm-1": 330, "symmetry": "A1u", "relative_intensity": null, "raman_active": false, "kinetic_energy": "O 100%", "motion": "bends AsO₄ groups"}, {"frequency_cm-1": 337, "symmetry": "Eu (⊥ c)", "relative_intensity": 28, "raman_active": false, "kinetic_energy": "O 79%, As 21%", "motion": "bends AsO₄ groups"}, {"frequency_cm-1": 398, "symmetry": "A1g", "relative_intensity": null, "raman_active": true, "kinetic_energy": "O 100%", "motion": "bends AsO₄ groups"}, {"frequency_cm-1": 422, "symmetry": "Eg", "relative_intensity": null, "raman_active": true, "kinetic_energy": "O 85%", "motion": "bends AsO₄ groups"}, {"frequency_cm-1": 438, "symmetry": "A2u (∥ c)", "relative_intensity": 23, "raman_active": false, "kinetic_energy": "O 61%, As 37%", "motion": "bends AsO₄ groups"}, {"frequency_cm-1": 479, "symmetry": "B2u", "relative_intensity": null, "raman_active": false, "kinetic_energy": "O 100%", "motion": "bends AsO₄ groups"}, {"frequency_cm-1": 484, "symmetry": "B1g", "relative_intensity": null, "raman_active": true, "kinetic_energy": "O 76%, As 24%", "motion": "bends AsO₄ groups"}, {"frequency_cm-1": 786, "symmetry": "Eu (⊥ c)", "relative_intensity": 100, "raman_active": false, "kinetic_energy": "O 82%, As 18%", "motion": "stretches As–O antisymmetrically"}, {"frequency_cm-1": 811, "symmetry": "Eg", "relative_intensity": null, "raman_active": true, "kinetic_energy": "O 82%, As 18%", "motion": "stretches As–O antisymmetrically"}, {"frequency_cm-1": 841, "symmetry": "A2u (∥ c)", "relative_intensity": 44, "raman_active": false, "kinetic_energy": "O 80%, As 20%", "motion": "stretches As–O antisymmetrically"}, {"frequency_cm-1": 860, "symmetry": "B1g", "relative_intensity": null, "raman_active": true, "kinetic_energy": "O 83%, As 17%", "motion": "stretches As–O antisymmetrically"}, {"frequency_cm-1": 866, "symmetry": "B2u", "relative_intensity": null, "raman_active": false, "kinetic_energy": "O 100%", "motion": "stretches As–O symmetrically"}, {"frequency_cm-1": 877, "symmetry": "A1g", "relative_intensity": null, "raman_active": true, "kinetic_energy": "O 100%", "motion": "stretches As–O symmetrically"}]}, "measured": ["The measured highest Raman-active phonon that isn't an LO mode is 879 cm⁻¹, the highest Raman-active mode, at room temperature, by Raman scattering, on a single crystal (Barros de Oliveira, thesis, 2012).", "A measured frequency includes anharmonicity, which a harmonic one leaves out, and a mode that the measurement doesn't see can lie higher."], "ground_state": {"method": "r²SCAN", "program": "our DFT code", "energy_above_hull_meV_per_atom": 0, "magnetic_order_without_4f_moments": "none"}, "notes_on_the_results": {"notes": ["The Born charges, as means over directions and each element's atoms, are 4.11 for Sm, 3.65 for As and −1.94 for O. A line's dipole needn't follow from the mean Born charges, since their principal values run from −2.92 to −1.06 for O."]}, "run_times": {"this_property": ["Our DFT code, r²SCAN DFPT Γ-point phonons, permittivity and Born charges with their ground state (12 atoms, 4×4×4 k-mesh): 97 s on 16 vCPUs (AMD EPYC)."]}}